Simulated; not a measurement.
{"formula": "Sr3In2Ge2", "space_group": "Immm", "property": "orbital make-up of the electronic states", "method": {"name": "r²SCAN, with Löwdin's projections of the states", "program": "our DFT code", "known_error": "In our tests on 61 crystals, our DFT code and VASP agreed within 0.05 eV on a centre and 1 point on a share nine times in ten, but another choice of orbitals often changes a share by 10 to 60% of itself, and typically moves a centre by 0.1 eV, or by 0.3 for an early metal's d and 0.7 for a metal's p."}, "notes": ["Our DFT code projects the states on free atoms' orbitals, made orthogonal by Löwdin's method, and our own script averages over energy, so counts and shares are approximate.", "A shell's centre is the mean energy of the middle 80% of its filled states, over all its element's atoms, and its marks are the means around their 10% and 90% points. Its count includes its share of the bonds, so a formally empty shell has one too.", "Energies are from the Fermi level, and states are counted down to −17 eV. A shell may have gaps between its marks, so its centre is a mean and needn't be a level. Weight in a distant band can pull a mark far out, and the centre too.", "Densities of states are of both spins, and are converged to about 5%, except beside narrow peaks and in dips. Those at the Fermi level are averaged over about 0.1 eV, so beside a steep edge they take in its tail.", "The rest of the states lies in shells that aren't named, such as most elements' outer s, or in no orbital, as between the atoms. Most metals' empty p shells aren't projected on, so their neighbours' counts and shares take in part of that weight.", "The empty d shell of Sr is projected on for the shares, and not for the counts.", "The d shell of Sr is wide enough to take in part of the neighbours' states, so its weight at the Fermi level can be too high.", "These states are calculated without spin–orbit coupling, which would split In 5p."], "values": {"filled_shells": {"In 5s": {"electrons_per_atom": 1.2, "centre_eV": -6.0, "lower_mark_eV": -9.1, "upper_mark_eV": -3.1}, "In 5p": {"electrons_per_atom": 2.5, "centre_eV": -2.51, "lower_mark_eV": -7.6, "upper_mark_eV": -0.5}, "Ge 4s": {"electrons_per_atom": 1.5, "centre_eV": -8.2, "lower_mark_eV": -9.2, "upper_mark_eV": -4.5}, "Ge 4p": {"electrons_per_atom": 3.7, "centre_eV": -1.89, "lower_mark_eV": -4.4, "upper_mark_eV": -0.8}}, "states_at_the_fermi_level_per_eV_per_atom": 0.26, "mean_states_per_eV_per_atom_in_ranges_from_the_fermi_level": {"−1.5 to 0 eV": 0.55, "−0.3 to 0 eV": 0.31, "0 to 0.3 eV": 0.24, "0 to 1.5 eV": 0.46}, "shares_at_the_fermi_level_percent": {"Sr 4d": 51, "In 5p": 24, "Ge 4p": 18, "In 5s": 4, "the rest": 4}, "states_at_the_fermi_level_per_eV_per_atom_of_its_element": {"Sr 4d": 0.31, "In 5s": 0.033, "In 5p": 0.22, "Ge 4s": 0.002, "Ge 4p": 0.16}}, "structure": {"cell": {"a": 4.377, "b": 4.89, "c": 20.053}, "sites": [["Sr", "2a", 0, 0, 0], ["Sr", "4j", 0.5, 0, 0.1862], ["In", "4i", 0, 0, 0.4305], ["Ge", "4j", 0.5, 0, 0.3514]], "relaxed_in": "r²SCAN", "starting_structure": "a calculated one from the Alexandria database"}, "ground_state": {"method": "r²SCAN", "program": "our DFT code", "energy_above_hull_meV_per_atom": 39, "magnetic_order": "none"}, "notes_on_the_results": {"notes": ["Within 1.5 eV of the Fermi level the density of states, per eV and atom and averaged over about 0.1 eV, is highest (0.97) at −1.05 eV. It stays above half of that from −2.63 to −0.78 eV, which reaches beyond those 1.5 eV. Within 1.5 eV of the Fermi level it is lowest (0.24) at +0.15 eV."]}, "run_times": {"this_property": ["Our DFT code, r²SCAN single point with density of states, 2 runs (7 atoms, 8×8×8 k-mesh, 15×15×15 k-mesh for the density of states): 33 to 39 s each on 16 vCPUs (AMD EPYC).", "Of these, the runs added for the analysis of the shells (methods run: r²SCAN) used 8.8 vCPU-minutes.", "Of these, the runs added for the analysis of the Fermi level (methods run: r²SCAN) used 10 vCPU-minutes.", "A calculation may also rest on runs that weren't added for it."]}}